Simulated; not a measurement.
{"formula": "Hf2MnRh", "space_group": "Fm-3m", "property": "plasma frequency and Fermi velocity", "method": {"name": "r²SCAN", "program": "The DFT code and BoltzTraP2 26.3.1", "known_error": "In our tests on 28 metals, its plasma frequencies missed the measured ones by 13% in the median and were mostly too high, most of all in the magnets Fe and FeSn, at 1.7 and 2.6 times the measured."}, "notes": ["BoltzTraP2 interpolated the bands from 1661 irreducible k-points. The sums over the Fermi surface are at 300 K, without spin–orbit coupling. The plasma frequency is Drude's, unscreened. All electrons are taken to have one mean free path λ, which isn't calculated. Correlations that make electrons heavier are left out."], "values": {"plasma_frequency_eV": 2.41, "rms_fermi_velocity_1e5_m_per_s": 3.81, "resistivity_times_mean_free_path_1e-16_ohm_m2": 35.7}, "structure": {"cell": {"a": 6.396}, "sites": [["Hf", "8c", 0.25, 0.25, 0.25], ["Mn", "4a", 0, 0, 0], ["Rh", "4b", 0.5, 0.5, 0.5]], "relaxed_in": "r²SCAN", "starting_structure": "a calculated one from the Open Quantum Materials Database"}, "ground_state": {"method": "r²SCAN", "program": "dft", "energy_above_hull_meV_per_atom": 64, "magnetic_order": "none"}, "notes_on_the_results": {"notes": ["On their own k-mesh, these sums have 0.25 states per eV and atom at the Fermi level.", "The remaining notes are on the crystal's structure and ground state.", "Another structure of this formula, one from OQMD in space group P4/mmm, lies 60 meV per atom below the crystal."]}, "run_times": {"this_property": ["r²SCAN single point with band energies, 8 runs (4 atoms, 9×9×9 k-mesh): from 8 s (bands at 47 k-points) to 42 s (bands at 320 k-points) on 4 vCPUs (Intel Xeon), summing to 2.5 min.", "r²SCAN single point with band energies (4 atoms, 9×9×9 k-mesh, bands at 1,661 k-points): 8 s on 16 vCPUs (AMD EPYC).", "BoltzTraP2, band interpolation and Boltzmann transport, 5 runs (4 atoms, 4 bands): from 6 s (256 irreducible k-points) to 35 s (1,661 irreducible k-points) on 4 vCPUs (Intel Xeon), summing to 66 s.", "Together these used 17 vCPU-minutes."]}}